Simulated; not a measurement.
{"formula": "Ag10In3", "space_group": "P6_3/m", "property": "electric field gradients and quadrupole couplings", "method": {"name": "r²SCAN", "program": "dft", "known_error": "In our tests on 74 crystals, 83 quadrupole couplings of various elements lay typically 10% from the measured ones, and within 25% four times in five, though small ones can be far off."}, "notes": ["Spin–orbit coupling is left out, which can move the gradients at and beside In. In our tests it moved some heavy elements' by next to nothing, and Bi's in Bi₂Se₃ by over half."], "caution": "Some of these results are doubtful; see the notes after them.", "values": {"sites": null}, "structure": {"cell": {"a": 10.668, "c": 4.811}, "sites": [["Ag", "2c", "1/3", "2/3", 0.25], ["Ag", "6h", 0.0238, 0.4356, 0.25], ["Ag", "6h", 0.1771, 0.05, 0.25], ["Ag", "6h", 0.4892, 0.2822, 0.25], ["In", "6h", 0.1035, 0.742, 0.25]], "relaxed_in": "r²SCAN", "starting_structure": "a guess, made by putting other elements into another crystal's structure, and relaxing or resizing it with learned potentials"}, "ground_state": {"method": "r²SCAN", "program": "dft", "energy_above_hull_meV_per_atom": 0, "magnetic_order": "none"}, "notes_on_the_results": {"notes": ["The gradients are for atoms at rest. Vzz is the tensor's principal value of largest size, in 10²¹ V/m², and η its asymmetry. C_Q is the size of eQVzz/h, for ¹¹⁵In, which has spin 9/2 and Q = +772 mb (Stone, IAEA, INDC(NDS)-0833, 2021). A site's number counts its element's sites in the structure's order. None is given as a value, since a gradient at In didn't settle.", "The gradient at In didn't settle, since its Vzz of about −1.11 changes by 0.48 on a coarser mesh of k-points.", "Vzz at other sites: Ag1 −1.01, Ag2 −0.71, Ag3 +1.40 (with η = 1.00, so of unsure sign), Ag4 −0.98. Vzz at Ag2 is unsure, since it changes much with the k-points.", "At another element's site that isn't called unsure, a coarser mesh of k-points may change the gradient by up to a quarter, or by 0.04 × 10²¹ V/m² where it is small."]}, "run_times": {"this_property": ["r²SCAN single point with electric field gradients, 2 runs (26 atoms): 21 s (144 k-points) and 40 s (275 k-points) on 16 vCPUs (Intel Xeon)."]}}